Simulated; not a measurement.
{"formula": "GaTe", "space_group": "C2/m", "property": "relaxed structure and ground state", "method": {"name": "HSEsol", "program": "dft", "in_general": "The crystal is relaxed with density functional theory in a plane-wave PAW code, using HSEsol, a hybrid of PBEsol with a quarter of exact exchange at short range, with spin. DFT starts from a learned potential's guess (PET-MAD or PET-OMat) where that lies near the starting structure, and from the starting structure too where the guess goes far. A few collinear magnetic orders are tried wherever a moment survives, and the relaxation keeps the starting symmetry unless such an order lowers it. All this is at 0 K, for perfectly ordered crystals, without zero-point energy, spin–orbit coupling, a Hubbard U or long-range dispersion forces. Here r²SCAN relaxes each crystal first and searches its magnetic orders. HSEsol then relaxes it again on a coarser k-mesh, and its energy is corrected to the usual mesh by the change that r²SCAN shows between the two. In HSE06, where we tested it, that leaves an error of about 2 meV per atom in an insulator, and up to 20 in a metal. Where both functionals give a crystal no moments and a gap of over 0.15 eV, and r²SCAN shows that the coarser mesh displaces its structure, that is corrected in the same way.", "caveats": ["Spin–orbit coupling, which is left out, may narrow this gap. In our tests on 257 tellurides, pooled over methods from PBE and r²SCAN to hybrids and G₀W₀, it took 0.2 eV off the gap in the median, and up to 0.6.", "HSEsol keeps HSE06's screening length, which HSE06's authors chose partly by its agreement with 13 solids' measured band gaps, and this crystal may have been among them."]}, "structure": {"cell": {"a": 17.604, "b": 4.059, "c": 10.525, "beta": 105.48}, "sites": [["Ga", "4i", 0.0629, 0, 0.0835], ["Ga", "4i", 0.26, 0, 0.6978], ["Ga", "4i", 0.3616, 0, 0.5821], ["Te", "4i", 0.0422, 0, 0.3259], ["Te", "4i", 0.3393, 0, 0.325], ["Te", "4i", 0.3454, 0, 0.9457]], "relaxed_in": "HSEsol", "starting_structure": "a measured one from the Crystallography Open Database", "before_relaxation": {"space_group": "C2/m", "cell": {"a": 17.404, "b": 4.077, "c": 10.458, "beta": 104.44}, "sites": [["Ga", "4i", 0.0632, 0, 0.0827], ["Ga", "4i", 0.2589, 0, 0.6994], ["Ga", "4i", 0.3626, 0, 0.5809], ["Te", "4i", 0.0403, 0, 0.3274], ["Te", "4i", 0.3417, 0, 0.3223], ["Te", "4i", 0.3434, 0, 0.9487]]}}, "values": {"volume_Å3_per_atom": 30.2, "density_g_per_cm3": 5.42, "formation_energy_eV_per_atom": -0.433, "band_gap_eV": 1.68, "least_direct_gap_eV": 1.7, "magnetic_order": "none"}, "measured": ["Measured at an unlisted temperature: a = 17.404 Å, b = 4.077 Å, c = 10.458 Å and β = 104.44° (Julien-Pouzol et al., Acta Crystallographica B 35, 2848, 1979; COD 2107252). The relaxed volume is 0.9% larger. In the measured cell, the relaxed fractional coordinates put every atom within 0.06 Å of its measured place."], "notes_on_the_results": {"notes": ["Relaxed GaTe: space group C2/m, 12 atoms in the primitive cell, 30.20 Å³ per atom, 5.42 g/cm³", "Neighbours: Ga1 has 1 Ga at 2.43 Å and 3 Te (2 at 2.66 and 1 at 2.67 Å) [GaTe₃, with angles of 99 and 111°]. Ga2 has 1 Ga at 2.42 Å and 3 Te (1 at 2.64 and 2 at 2.65 Å) [GaTe₃, with angles of 100 and 106°]. Ga3 has 1 Ga at 2.42 Å and 3 Te (1 at 2.63 and 2 at 2.66 Å) [GaTe₃, with angles of 100 and 106°]. Te1 has 3 Ga (2 at 2.66 and 1 at 2.67 Å). Te2 has 3 Ga (1 at 2.63 and 2 at 2.65 Å). Te3 has 3 Ga (1 at 2.64 and 2 at 2.66 Å).", "The strongest bonds, judged by their lengths, form layers, and the shortest contact between those is Te–Te at 4.02 Å.", "DFT ends in this structure both from the starting structure and from a learned potential's guess. Those two relaxations were in r²SCAN, from whose result HSEsol went on.", "Formation energy: −0.433 eV per atom, from α-Ga (space group Cmce) and trigonal Te (space group P3_121).", "Magnetism: no moments.", "r²SCAN had relaxed the crystal to 32.15 Å³ per atom.", "Band gap (HSEsol): 1.68 eV, indirect, from the zone-boundary point k = (1, 0, −0.5) to a point near k = (0.96, 0, −0.29). At their nearest, the two edges' k-points lie 0.13 Å⁻¹ apart. The least direct gap is 1.70 eV, at a point near k = (1, 0, −0.37). Spin–orbit coupling, which is left out, may narrow this gap. In our tests on 257 tellurides, pooled over methods from PBE and r²SCAN to hybrids and G₀W₀, it took 0.2 eV off the gap in the median, and up to 0.6. On this structure r²SCAN's gap is 1.39 eV, and its least direct gap is 1.41 eV. Here k is in the reciprocal axes of the conventional cell."]}, "run_times": {"this_calculation": ["r²SCAN single point, 6 runs (12 atoms): from 7 s (15 k-points) to 91 s (36 k-points, spin-polarised) on 4 vCPUs (Intel Xeon), summing to 4.2 min.", "r²SCAN relaxation, 3 runs (12 atoms): from 34 s (36 k-points, 7 steps) to 2.7 min (120 k-points, 8 steps) on 16 vCPUs (Intel Xeon), summing to 4.4 min.", "r²SCAN relaxation, 3 runs (12 atoms): from 39 s (15 k-points, 4 steps) to 1.9 min (25 k-points, 6 steps) on 4 vCPUs (Intel Xeon), summing to 4.5 min.", "HSEsol relaxation (12 atoms, 15 k-points, 7 steps): 14 min on 16 vCPUs (Intel Xeon).", "HSEsol single point (12 atoms, 15 k-points): 3.2 min on 16 vCPUs (Intel Xeon).", "r²SCAN single point with band energies (12 atoms, 36 k-points, bands at 61 k-points): 30 s on 16 vCPUs (Intel Xeon).", "r²SCAN single point with band energies, 3 runs (12 atoms, 36 k-points): from 14 s (bands at 11 k-points) to 20 s (bands at 20 k-points) on 4 vCPUs (Intel Xeon), summing to 49 s.", "HSEsol single point with band energies (12 atoms, 60 k-points, bands at 4 k-points): 82 s on 32 vCPUs (AMD EPYC).", "Together these used 7.4 vCPU-hours."]}}